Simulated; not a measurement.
{"material": "amorphous Al₆₄Hf₃₆ oxide", "family": "amorphous high-κ oxides", "design": {"base": "Al", "second": "Hf", "second_percent": 36, "third": null, "third_percent": 0, "fourth": null, "fourth_percent": 0, "nitrogen": 0}, "nominal_atomic_percent": {"Al": 23.88, "Hf": 13.43, "O": 62.69}, "method": "One cell of this glass, which learned potentials quenched from the melt and DFT then relaxed. One cell's values scatter about the glass's. Springs kept the hot anions from pairing. So fast a quench leaves more disorder than a real glass has, and the composition may really crystallise or unmix. VASP then calculated the cells in r²SCAN+rVV10 at one k-point, without spin. A learned potential proposes how the ions follow a strain or a field, and directions in which it slides are pinned. That can leave one cell's modulus a fifth too high. The moduli are Voigt's averages, an upper bound. Neighbours are counted within 1.32 times the cation's usual distance to its three nearest anions, and their means are over the cations. The mean bond length averages each kind of bond's median. The formation energy is from the elements' crystals and molecules, with no correction. The electrons' responses are plain r²SCAN's. The spectrum is of independent electrons on a finer mesh, with the empty bands raised by HSE06's shift. Tauc's line is fitted where α is 30,000 to 200,000 per cm, and no gap is given where it ends well below the cells' lowest transitions. The index is at 633 nm, from ε∞ in a finite field, with that spectrum's dispersion.", "check_against_measurements": {"summary": "Against measurements on dense films and bulk glasses of oxides and oxynitrides, this method's mean error, and its root-mean-square error in a change, were: density 1% low and 5% (45 cases); Young's modulus 18% low and 21% (29 cases); index 1% high and 3% (34 cases); dielectric constant κ 3% low and 37% (76 cases); Tauc gap 13% low and 23% (31 cases, and 1 with no value). Over amorphous materials of all sorts, they were 1% high and 2% for 50 bond lengths, and 1% high and 13% for 53 coordination numbers. No formation energy or thermal conductivity was compared.", "properties": {"density": {"bar": "met", "least_change_taken_as_resolved": "12%"}, "Young's modulus": {"bar": "missed, with an error in a change of 21% (23% among films), against a bar of 11% and 64% for predicting no change", "least_change_taken_as_resolved": "26%"}, "refractive index": {"bar": "missed, with an error in a change of 4.1% among films, against a bar of 3.5% and 19% for predicting no change", "least_change_taken_as_resolved": "7%"}, "dielectric constant κ": {"bar": "missed, with an error in a change of 37% (45% among films), against a bar of 15% and 90% for predicting no change", "least_change_taken_as_resolved": "57%"}, "Tauc gap": {"bar": "missed, with an error in a change of 23%, against a bar of 9% and 39% for predicting no change", "least_change_taken_as_resolved": "26%"}, "mean bond length": {"bar": "missed, with an error in a change of 2.7% among films, against a bar of 2% and 22% for predicting no change", "least_change_taken_as_resolved": "4%"}, "mean coordination number": {"bar": "missed, with an error in a change of 13% (15% among films), against a bar of 10% and 69% for predicting no change", "least_change_taken_as_resolved": "17%"}}}, "atoms_in_the_cell": {"Al": 24, "Hf": 13, "O": 62}, "density_g_per_cm3": 5.807, "youngs_modulus_gpa": 149.246, "mean_coordination": 5.135, "mean_bond_length_angstrom": 1.926, "formation_energy_ev_per_atom": -3.413, "static_dielectric_constant": 12.06, "refractive_index": 1.845, "tauc_gap_ev": 5.89, "bulk_modulus_gpa": 112.778, "shear_modulus_gpa": 58.325, "electronic_dielectric_constant": 3.334, "hse06_gap_between_levels_at_gamma_ev": 5.541, "failures": [], "structure_from_the_learned_potential": {"cubic_cell_side_angstrom": 10.448, "positions_angstrom": {"Al": [[9.567, 9.403, 0.949], [5.295, 4.232, 9.82], [9.459, 5.102, 9.724], [4.192, 6.959, 0.737], [9.628, 7.432, 6.176], [1.071, 1.396, 5.348], [8.974, 10.157, 4.19], [6.795, 10.365, 0.526], [2.033, 0.658, 8.262], [8.926, 2.919, 4.238], [8.977, 5.486, 2.227], [1.122, 9.599, 3.127], [9.484, 0.588, 7.156], [9.404, 3.728, 6.865], [4.814, 2.168, 1.778], [5.49, 10.357, 3.438], [4.962, 4.928, 2.004], [7.221, 6.089, 7.883], [10.392, 7.287, 3.684], [3.759, 7.074, 7.218], [5.115, 3.76, 7.192], [4.28, 0.897, 5.994], [7.034, 6.873, 0.114], [9.096, 8.564, 8.837]], "Hf": [[1.563, 1.633, 0.61], [7.152, 1.395, 8.56], [3.646, 9.863, 0.889], [6.944, 5.686, 4.815], [1.819, 5.252, 5.985], [6.691, 8.964, 5.759], [3.77, 7.575, 3.888], [9.059, 2.268, 1.388], [1.503, 7.603, 9.317], [4.793, 9.415, 8.41], [2.063, 4.195, 9.009], [4.005, 3.279, 4.482], [1.721, 4.426, 2.29]], "O": [[4.969, 1.669, 3.525], [7.85, 9.018, 0.713], [4.02, 5.302, 0.201], [8.761, 5.049, 8.064], [5.221, 2.386, 6.051], [1.569, 2.156, 9.032], [8.639, 1.38, 3.352], [8.474, 10.379, 5.903], [8.766, 10.245, 8.556], [9.587, 3.532, 0.006], [4.937, 8.421, 10.293], [8.27, 4.09, 5.431], [9.573, 8.477, 4.8], [8.813, 2.184, 7.587], [0.195, 6.267, 5.308], [3.989, 3.778, 8.621], [2.548, 6.003, 7.984], [0.746, 4.149, 7.309], [6.31, 5.645, 9.393], [1.73, 8.062, 3.684], [6.147, 5.188, 6.726], [3.707, 4.387, 6.155], [5.624, 0.385, 1.686], [7.689, 1.408, 0.141], [5.719, 0.271, 9.625], [2.057, 4.219, 4.278], [2.989, 8.408, 8.107], [0.679, 5.758, 9.678], [3.574, 6.17, 2.518], [2.624, 7.835, 0.518], [0.393, 0.236, 4.257], [3.631, 0.482, 7.564], [6.252, 3.111, 8.565], [0.802, 0.564, 6.965], [4.294, 9.085, 2.695], [1.975, 3.685, 0.464], [2.062, 0.015, 1.985], [0.65, 2.693, 2.24], [5.733, 3.519, 1.007], [7.855, 7.133, 6.356], [8.538, 5.971, 0.589], [8.396, 6.424, 3.565], [7.714, 7.529, 8.975], [2.805, 1.646, 5.214], [10.309, 7.928, 7.698], [4.835, 9.902, 5.117], [5.869, 6.511, 1.449], [10.291, 8.459, 10.137], [8.648, 3.836, 2.712], [3.679, 3.56, 2.44], [10.153, 0.63, 0.812], [5.584, 4.633, 3.754], [5.366, 7.837, 7.286], [5.712, 7.358, 4.664], [3.054, 6.917, 5.647], [7.115, 9.697, 3.9], [2.194, 10.204, 9.778], [10.265, 2.638, 5.38], [6.251, 10.362, 7.245], [0.271, 5.877, 2.485], [3.604, 1.476, 0.69], [10.051, 8.864, 2.506]]}}, "structure_relaxed_by_dft": {"cubic_cell_side_angstrom": 10.423, "positions_angstrom": {"Al": [[9.53, 9.374, 0.95], [5.296, 4.224, 9.801], [9.437, 5.1, 9.702], [4.188, 6.941, 0.734], [9.615, 7.407, 6.167], [1.069, 1.396, 5.323], [8.95, 10.132, 4.18], [6.76, 10.322, 0.513], [2.029, 0.655, 8.231], [8.899, 2.918, 4.23], [8.949, 5.479, 2.212], [1.116, 9.569, 3.115], [9.46, 0.605, 7.136], [9.382, 3.73, 6.856], [4.81, 2.155, 1.775], [5.476, 10.315, 3.423], [4.953, 4.914, 1.999], [7.194, 6.091, 7.868], [10.333, 7.265, 3.673], [3.765, 7.036, 7.2], [5.107, 3.747, 7.178], [4.275, 0.891, 5.96], [7.012, 6.905, 0.121], [9.088, 8.547, 8.81]], "Hf": [[1.551, 1.631, 0.619], [7.13, 1.392, 8.542], [3.641, 9.839, 0.876], [6.931, 5.678, 4.805], [1.816, 5.235, 5.976], [6.691, 8.944, 5.747], [3.761, 7.553, 3.883], [9.024, 2.265, 1.392], [1.505, 7.589, 9.285], [4.777, 9.392, 8.376], [2.059, 4.177, 9.0], [3.997, 3.276, 4.465], [1.731, 4.436, 2.283]], "O": [[4.944, 1.647, 3.527], [7.812, 8.966, 0.707], [4.013, 5.277, 0.213], [8.74, 5.054, 8.045], [5.218, 2.376, 6.037], [1.569, 2.144, 9.011], [8.604, 1.379, 3.346], [8.441, 10.368, 5.89], [8.75, 10.225, 8.533], [9.552, 3.528, 0.004], [4.95, 8.393, 10.266], [8.257, 4.096, 5.42], [9.544, 8.463, 4.805], [8.788, 2.193, 7.581], [0.195, 6.244, 5.29], [3.986, 3.764, 8.609], [2.547, 5.982, 7.971], [0.736, 4.14, 7.304], [6.289, 5.655, 9.38], [1.724, 8.038, 3.677], [6.13, 5.181, 6.706], [3.7, 4.37, 6.148], [5.61, 0.385, 1.679], [7.669, 1.38, 0.139], [5.675, 0.279, 9.605], [2.052, 4.203, 4.269], [2.993, 8.376, 8.076], [0.683, 5.744, 9.664], [3.543, 6.137, 2.525], [2.629, 7.816, 0.519], [0.385, 0.237, 4.235], [3.618, 0.479, 7.525], [6.25, 3.12, 8.55], [0.798, 0.567, 6.941], [4.285, 9.057, 2.681], [1.965, 3.672, 0.47], [2.052, 0.006, 1.97], [0.636, 2.691, 2.24], [5.738, 3.505, 1.011], [7.842, 7.115, 6.342], [8.515, 5.977, 0.58], [8.396, 6.428, 3.557], [7.698, 7.529, 8.94], [2.797, 1.637, 5.19], [10.308, 7.907, 7.682], [4.82, 9.859, 5.101], [5.853, 6.503, 1.463], [10.27, 8.442, 10.119], [8.606, 3.836, 2.708], [3.674, 3.542, 2.428], [10.121, 0.622, 0.816], [5.575, 4.618, 3.748], [5.368, 7.804, 7.263], [5.706, 7.34, 4.641], [3.047, 6.895, 5.637], [7.1, 9.664, 3.878], [2.205, 10.165, 9.736], [10.232, 2.628, 5.373], [6.23, 10.336, 7.228], [0.268, 5.865, 2.472], [3.589, 1.476, 0.693], [10.013, 8.838, 2.507]]}}, "run_times": ["melt and quench on the learned potential PET-MAD-S 1.6, 6 runs (99 to 102 atoms): 6,459 to 9,044 s each on 4 vCPUs (AMD EPYC).", "r²SCAN+rVV10 relaxation in VASP, 6 runs (99 to 102 atoms): 198 to 369 s each on 16 vCPUs (AMD EPYC, Intel Xeon).", "r²SCAN response to a field in VASP, 4 runs (99 to 102 atoms): 593 to 1,551 s each on 16 vCPUs (AMD EPYC, Intel Xeon).", "r²SCAN+rVV10 force constants in VASP, 4 runs (99 to 102 atoms): 431 to 593 s each on 16 vCPUs (AMD EPYC, Intel Xeon).", "r²SCAN+rVV10 elastic constants in VASP, 6 runs (99 to 102 atoms): 603 to 1,334 s each on 16 vCPUs (AMD EPYC, Intel Xeon).", "HSE06 levels in VASP, 4 runs (99 to 102 atoms): 114 to 205 s each on 16 vCPUs (AMD EPYC).", "r²SCAN optical spectrum in VASP, 4 runs (99 to 102 atoms): 380 to 662 s each on 16 vCPUs (AMD EPYC, Intel Xeon)."]}